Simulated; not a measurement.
{"formula": "LiDyS2", "space_group": "R-3m", "property": "electric field gradients and quadrupole couplings", "method": {"name": "r²SCAN", "program": "our DFT code", "known_error": "In our tests on 74 crystals, 83 quadrupole couplings of various elements lay typically 10% from the measured ones, and within 25% four times in five, though small ones can be far off."}, "notes": ["The gradients are for atoms at rest. Vzz is the tensor's principal value of largest size. A coupling is the size of eQVzz/h, for the isotope's tabulated quadrupole moment Q (Stone, IAEA, INDC(NDS)-0833, 2021).", "Any hyperfine field from the 4f moments of Dy is left out.", "The remaining notes are on the crystal's structure and ground state.", "Dy is calculated as trivalent, with its 4f electrons held in the core, so their moment and levels are left out. Its PAW file is pslibrary's, regenerated with an added f projector that was set by agreement with VASP.", "The gap in r²SCAN is usually too narrow, but the 4f levels that are left out, above all Pr's and Tb's, can really lie inside a wide gap, and make the real one narrower still."], "caution": "The crystal's structure or ground state is in some doubt; see the notes after the results.", "values": {"sites": {"Li": {"Vzz_1e21_V_per_m2": 0.024, "asymmetry": 0.0, "Vzz_axis": "along c", "isotope": "7Li", "quadrupole_coupling_size_MHz": 0.023, "highest_NQR_line_MHz": 0.012}, "Dy": {"Vzz_1e21_V_per_m2": null}, "S": {"Vzz_1e21_V_per_m2": -0.28, "asymmetry": 0.0, "isotope": "33S", "quadrupole_coupling_size_MHz": 0.471, "highest_NQR_line_MHz": 0.236}}}, "structure": {"cell": {"a": 3.903, "c": 18.51}, "sites": [["Li", "3a", 0, 0, 0], ["Dy", "3b", 0, 0, 0.5], ["S", "6c", 0, 0, 0.2498]], "relaxed_in": "r²SCAN", "starting_structure": "a calculated one from the Materials Project"}, "ground_state": {"method": "r²SCAN", "program": "our DFT code", "energy_above_hull_meV_per_atom": 0, "magnetic_order_without_4f_moments": "none"}, "notes_on_the_results": {"notes": ["In 10²¹ V/m², Vzz comes out as +2.09 (asymmetry 0.00) at Dy. That isn't given as a value, since the 4f electrons are frozen as a round shell, which leaves out their own gradient.", "The remaining notes are on the crystal's structure and ground state.", "Only estimates put some other structures of this formula higher, so one may still be lower. They rest partly on a stored DFT result in VASP's r²SCAN, shifted by a fit to the scale of our DFT code's r²SCAN, and partly on a structure that a learned potential relaxed, and DFT didn't."]}, "run_times": {"this_property": ["Our DFT code, r²SCAN single point with electric field gradients (4 atoms, 500 k-points): 4 s on 4 vCPUs (AMD EPYC)."]}}